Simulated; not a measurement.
{"formula": "Sr3ScAs3", "space_group": "Cmce", "property": "relaxed structure and formation energy", "method": {"name": "r²SCAN+rVV10", "program": "dft"}, "notes": ["A learned potential took the relaxation's first steps, and DFT finished it. No distortion of lower symmetry was looked for, except any that an order of spins or orbitals brings, so the crystal may be unstable against one.", "The hull is built from a list of measured and predicted phases of these elements, in the same method. Most of those were relaxed by a learned potential and then loosely by DFT, which in a few left the potential's cell as it was.", "In our tests the cohesive energies of 22 transition metals missed by 0.4 eV per atom on average, and a compound carries its elements' errors in proportion.", "A label such as Sr1 counts that element's sites, in the structure's order.", "The gap in r²SCAN+rVV10 is typically 20 to 30% too narrow, by our tests."], "structure": {"cell": {"a": 19.41, "b": 6.87, "c": 12.73}, "sites": [["Sr", "8f", 0, 0.1587, 0.1563], ["Sr", "16g", 0.1796, 0.1734, 0.8658], ["Sc", "8d", 0.4129, 0, 0], ["As", "8f", 0, 0.222, 0.3973], ["As", "16g", 0.1606, 0.2167, 0.6219]], "relaxed_in": "r²SCAN+rVV10", "before_relaxation": {"source": "a calculated one from the Alexandria database", "space_group": "Cmce", "cell": {"a": 19.497, "b": 6.996, "c": 12.771}, "sites": [["Sr", "8f", 0, 0.1561, 0.1565], ["Sr", "16g", 0.1798, 0.1697, 0.8659], ["Sc", "8d", 0.4128, 0, 0], ["As", "8f", 0, 0.2229, 0.398], ["As", "16g", 0.1602, 0.218, 0.6217]]}}, "values": {"formation_energy_eV_per_atom": -1.399, "energy_above_hull_meV_per_atom": 47, "cohesive_energy_eV_per_atom": 4.15, "band_gap_eV": 1.52, "gap_is_direct": true, "least_direct_gap_eV": 1.52, "density_g_per_cm3": 4.17, "volume_Å3_per_atom": 30.31, "magnetic_order": "none", "dimensions_of_bonding": 3, "is_polar": false, "nearest_neighbours_Å": {"Sc–As": 2.58, "Sr–As": 3.08}, "neighbours": {"Sr1": "5 As at 3.08 to 3.40 Å [SrAs₅ square pyramid; 1 more As at 3.93 Å]", "Sr2": "6 As at 3.12 to 3.75 Å and 1 Sc at 3.34 Å [SrAs₆ octahedron, uneven bonds, angles 73 to 102°]", "Sc": "4 As (2 at 2.58 and 2 at 2.63 Å), 2 Sr at 3.34 Å and 1 Sc at 3.38 Å [ScAs₄ tetrahedron, angles 100 to 113°]", "As1": "2 Sc at 2.63 Å (80° apart) and 5 Sr at 3.08 to 3.58 Å", "As2": "1 Sc at 2.58 Å and 6 Sr at 3.12 to 3.75 Å"}, "lowest_mixture_of_other_formulas": [{"formula": "Sr3As2", "space_group": "Pnma", "share_of_atoms": 0.714, "formation_energy_eV_per_atom": -1.357, "structure_is_by_analogy": true}, {"formula": "ScAs", "space_group": "Fm-3m", "share_of_atoms": 0.286, "formation_energy_eV_per_atom": -1.612, "structure_is_from": "the Materials Project"}], "energy_above_that_mixture_meV_per_atom": 30}, "notes_on_the_results": {"notes": ["Through its 5 As, Sr1 shares edges with 7 Sr and 2 Sc, and corners with 8 Sr (Sr–As–Sr 85 to 174°) and 4 Sc. Through its 6 As, Sr2 shares a face with 1 Sc, edges with 11 Sr, and corners with 7 Sr (Sr–As–Sr 110 to 167°) and 4 Sc. Through its 4 As, Sc shares faces with 2 Sr, edges with 2 Sr and 1 Sc, and corners with 12 Sr.", "The formation energy is relative to fcc Sr (ferromagnetic in r²SCAN+rVV10, unlike the real metal; the moments lower that metal by about 8 meV per Sr atom), hcp Sc (ferromagnetic in r²SCAN+rVV10, unlike the real metal; the moments lower that metal by about 40 meV per Sc atom) and grey As.", "The crystal lies 47 meV per atom above another structure of this formula, one built by analogy with a form of Sr₃InP₃, in space group Pnma. That structure has a formation energy of −1.446 eV per atom and 29.4 Å³ per atom, and is listed with 28 atoms in its primitive cell. On its own mesh of k-points, that structure's gap is 1.6 eV in r²SCAN+rVV10.", "No moments survive from a start with parallel spins.", "The band gap is direct, at the zone-boundary point k = (1, 0, 0). Here k is in the reciprocal axes of the conventional cell."], "on_the_method": {"known_error": "On compounds with a large volume per atom in our tests, it missed measured formation enthalpies by 0.06 eV per atom and volumes by 1.7% on average. Its competing phases and elements may have used any of our builds. Put on one zero, their energies agreed within 0.13 meV per atom in nine of ten, but about one magnetic run in fifty ended in another state."}}, "run_times": {"relaxation_and_ground_state": ["The learned potential PET-MAD, first guess at the structure, which DFT may not use (28 atoms): 16 s on 4 vCPUs (AMD EPYC).", "r²SCAN+rVV10 single point, 2 runs (28 atoms): 11 s (48 k-points) and 16 s (12 k-points, spin-polarised) on 16 vCPUs (AMD EPYC).", "r²SCAN+rVV10 relaxation (28 atoms, 12 k-points, 5 steps): 15 s on 16 vCPUs (AMD EPYC).", "r²SCAN+rVV10 single point with band energies, 4 runs (28 atoms, 12 k-points): from 12 s (bands at 10 k-points) to 27 s (bands at 38 k-points) on 16 vCPUs (AMD EPYC), summing to 72 s.", "Together these used 31 vCPU-minutes."]}}